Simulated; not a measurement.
{"formula": "CrV2S4", "space_group": "C2/m", "property": "magnetic ground state among collinear orders", "method": {"name": "r²SCAN", "program": "dft", "known_error": "On metals of V to Ni other than oxides and halides in our tests, it told rightly whether a magnet has a net moment or is an antiferromagnet in 82 of 96, made strong magnets' net moments 14% too large on average, and gave moments to 13 of 22 that have no magnetic order."}, "notes": ["The moments are spins alone, and a site's is that within a sphere whose radius is about 0.4 of its atom's shortest bond.", "r²SCAN can give a metal moments that are too large, or that the real one lacks, and can choose the wrong order."], "caution": "Some of these results are doubtful; see the notes after them.", "values": {"magnetic_order": "antiferromagnetic", "kind_of_order_is_decided_in_this_method": true, "net_moment_μB_per_formula_unit": 0.0, "site_moments_μB": {"Cr": [2.66, -2.66], "V": [1.74, -1.74]}, "list_of_orders": [{"order": "the ground state's order (spins opposed in all of the Cr–V pairs at 2.96 Å, half of the V–V pairs at 3.06 Å, half at 3.87 Å and all at 5.37 Å)", "energy_meV_per_magnetic_atom": -167}, {"order": "spins opposed in all of the Cr–V pairs at 2.96 Å, half of the V–V pairs at 3.06 Å, half at 3.87 Å and none at 5.37 Å", "energy_meV_per_magnetic_atom": -154}, {"order": "spins opposed in all of the Cr–V pairs at 2.96 Å, all of the V–V pairs at 3.06 Å, all at 3.87 Å and none at 5.37 Å", "energy_meV_per_magnetic_atom": -91}, {"order": "Cr opposed to V (spins opposed in all of the Cr–V pairs at 2.96 Å, none of the V–V pairs at 3.06 Å, none at 3.87 Å and none at 5.37 Å)", "energy_meV_per_magnetic_atom": -4.5}, {"order": "parallel spins", "energy_meV_per_magnetic_atom": 0}]}, "structure": {"cell": {"a": 12.553, "b": 3.399, "c": 6.001, "beta": 116.35}, "sites": [["Cr", "2a", 0, 0, 0], ["V", "4i", 0.2615, 0, 0.2997], ["S", "4i", 0.1137, 0, 0.4436], ["S", "4i", 0.3673, 0, 0.0263]], "relaxed_in": "r²SCAN", "starting_structure": "a calculated one from the Materials Project"}, "ground_state": {"method": "r²SCAN", "program": "dft", "energy_above_hull_meV_per_atom": 16}, "notes_on_the_results": {"notes": ["By their coarse meshes of k-points, the list's energies can be several meV off.", "Spins are opposed in all of the Cr–V pairs at 2.96 Å and in half of the V–V pairs at 3.06 Å.", "This is the lowest state found from 21 collinear starts. The list's distances and energies, per Cr or V atom, are from rougher runs with fewer k-points, on one structure close to the final one. With the two compared states relaxed and with the full k-points, this state lies 113 meV per Cr or V atom below parallel spins. The list leaves out further states, from −87 up.", "In its magnetic order, a distortion strains the crystal by up to 0.5% and shifts atoms by up to 0.02 Å, which is averaged out in the structure that is given. Before that averaging, V has 6 S at 2.34 to 2.55 Å.", "The ground state's bands, in r²SCAN, touch or overlap only slightly, and that functional can close a real gap."]}}